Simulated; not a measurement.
{"formula": "Ge", "space_group": "Fd-3m", "property": "point defect", "of": {"defect": "Sn on Ge's site"}, "method": {"name": "r²SCAN supercell at one k-point, searched from several starting structures in PBEsol, corrected for its size, and set against HSE06's band edges, with the energies of the states that are stable or nearly so from a larger supercell of 128 atoms", "program": "VASP 6.6.1, with our DFT code for the band edges and the permittivity, and pydefect 0.10.1 for the correction", "known_error": "This sort of defect wasn't checked systematically, but donors' levels deeper than 0.1 eV were 0.4 eV from measured ones on average, and anion vacancies' 0.6 eV; formation energies were 0.5 eV off for Schottky and Frenkel pairs, nearly all in halides, and a like calculation of neutral oxygen vacancies was 0.8 eV off; those tests had no larger supercell. This method failed a later check on impurities in Ge, which was that check's only host with a gap under 1 eV. It missed 7 of 21 measured levels, and we allowed at most a fifth. With each missed one put at a band edge, it was off by 24% of the gap on average, and a guess of mid-gap by 23%. That leaves out 9 more, which it hadn't settled or hadn't been run for."}, "notes": ["Only the nearest neighbours are listed, so longer bonds may be left out."], "caution": "Some of these results are doubtful; see the notes after them.", "structure": {"origin_choice": 2, "cell": {"a": 5.673}, "sites": [["Ge", "8a", 0.125, 0.125, 0.125]], "relaxed_in": "r²SCAN", "starting_structure": "a measured one from the Crystallography Open Database"}, "values": {"host_band_gap_eV": 0.77, "stable_charges": [0], "transition_levels": [], "formation_energy_with_fermi_level_at_valence_band_top_eV": {"0": 0.33}, "formation_energy_with_fermi_level_in_mid_gap_eV": 0.33, "growth_for_these_energies": {"favours_the_defect": "most", "chemical_potentials_from_elements_at_0_K_eV": {"Sn": 0.0, "Ge": 0.0}, "in_equilibrium_with": ["elemental Sn"]}}, "ground_state": {"method": "r²SCAN", "program": "our DFT code", "energy_above_hull_meV_per_atom": 0, "magnetic_order": "none"}, "notes_on_the_results": {"notes": ["Charges from +2 to −2 were calculated, in a supercell of 54 atoms whose images lie 12.0 Å apart. There, at one mean-value k-point, away from Γ, VASP relaxed 13 defect structures with PBEsol, and then, with r²SCAN, the best at each charge that the defect held. A relaxation stops, often at its first step in the second functional, once it is predicted to gain under 4 meV more in the first or 8 meV in the second, and that gain is counted. One that runs out of steps may have up to 50 meV left. The size correction (after Kumagai and Oba) uses a static permittivity of 17.5. Across a direct gap of only 0.37 eV that permittivity may be too large, and so the correction too small.", "Aligned by the mean electrostatic potential, HSE06's valence-band top lies 0.12 eV below r²SCAN's, and its conduction-band bottom 0.24 eV above r²SCAN's, whose gap is 0.41 eV with the supercell's settings. Unless it is said below, a deep level stays put while those edges move, so its depth changes by that edge's shift.", "With r²SCAN, VASP also relaxed the states that are stable or nearly so in a larger supercell, of 128 atoms whose images lie 16.0 Å apart, and corrected them likewise. That changed their energies by −0.03 eV at 0. The results include those changes, while the structures and any other state's energy are the first cell's. Counting from the valence-band top, the first cell alone gave no level in the gap.", "The defect is neutral at every Fermi level, with no level in the gap.", "At a charge of 0, it has 4 Ge at 2.57 Å, where Ge had 4 Ge at 2.46 Å.", "These energies put the crystal 1 meV per atom above its competing phases of other formulas, which is within the functional's error, so it is taken as level with them, which narrows the chemical potentials' range or fixes them.", "The remaining notes are on the crystal's structure and ground state.", "In r²SCAN, a gap as narrow as this crystal's is often half the real one, or less."]}, "run_times": {"this_property": ["Our DFT code, r²SCAN single point (2 atoms, 6×6×6 k-mesh): 4 s on 4 vCPUs (Intel Xeon).", "Our DFT code, HSE06 single point with band energies (2 atoms, 7×7×7 k-mesh, bands at 3 k-points): 10 s on 16 vCPUs (AMD EPYC).", "Our DFT code, r²SCAN single point with band energies (2 atoms, 7×7×7 k-mesh, bands at 4 k-points): 5 s on 4 vCPUs (Intel Xeon).", "Our DFT code, r²SCAN DFPT Γ-point phonons, permittivity and Born charges with their ground state (2 atoms, 9×9×9 k-mesh, 9×9×9 k-mesh for the density and further k-points of its own for the field's response): 20 s on 4 vCPUs (Intel Xeon).", "pydefect, finite-size charge corrections, 12 runs: 2 to 3 s each on 4 vCPUs (AMD EPYC), summing to 29 s.", "Its runs, timed or not, include those on the perfect crystal, and any on an element, but not those behind its hull of competing phases."]}}